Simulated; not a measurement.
{"formula": "In2MoO4(TeO3)2", "space_group": "P2_1/c", "property": "point defect", "of": {"defect": "F on O's site", "site": ["O", "4e", 0.0824, 0.0486, 0.3256]}, "method": {"name": "r²SCAN+rVV10 supercell at one k-point, searched from several starting structures in PBEsol, corrected for its size, and set against HSE06's band edges", "program": "VASP 6.6.1, with our DFT code for the band edges and the permittivity, and pydefect 0.10.1 for the correction", "known_error": "Twenty donors' levels were 0.15 eV from measured ones on average, but the seven deeper than 0.1 eV were 0.4 off and the worst 1.4; formation energies were 0.5 eV off for Schottky and Frenkel pairs, nearly all in halides, and a like calculation of neutral oxygen vacancies was 0.8 eV off."}, "notes": ["Only the nearest neighbours are listed, so longer bonds may be left out. In such a compound of Mo, HSE06's gap may be too wide as well as too narrow, and the levels' depths err with it. The edges' error also passes into the formation energies of charged states, and of those with a shallow or localised carrier.", "The remaining notes are on the crystal's structure and ground state.", "In a wide-gap oxide of Ti, V, Nb, Ta, Mo or W, the gap in r²SCAN+rVV10 is typically 0 to 15% below the measured edge of absorption, by our tests."], "caution": "Some of these results are doubtful; see the notes after them.", "structure": {"cell": {"a": 11.97, "b": 5.342, "c": 16.881, "beta": 131.83}, "sites": [["In", "4e", 0.0312, 0.2079, 0.1863], ["In", "4e", 0.1811, 0.7408, 0.1252], ["Mo", "4e", 0.3304, 0.7303, 0.3924], ["Te", "4e", 0.1879, 0.1945, 0.4657], ["Te", "4e", 0.3923, 0.2346, 0.7649], ["O", "4e", 0.0163, 0.1044, 0.9153], ["O", "4e", 0.0824, 0.0486, 0.3256], ["O", "4e", 0.1023, 0.5926, 0.9791], ["O", "4e", 0.189, 0.5306, 0.3732], ["O", "4e", 0.2067, 0.0759, 0.7186], ["O", "4e", 0.2549, 0.5686, 0.779], ["O", "4e", 0.2757, 0.0848, 0.134], ["O", "4e", 0.393, 0.5825, 0.9989], ["O", "4e", 0.3973, 0.5571, 0.2021], ["O", "4e", 0.48, 0.5783, 0.418]], "relaxed_in": "r²SCAN+rVV10", "starting_structure": "a measured one from the Crystallography Open Database"}, "values": {"host_band_gap_eV": 3.92, "stable_charges": [1, 0, -1], "transition_levels": [{"charges": "+1/0", "above_valence_band_eV": 3.1, "below_conduction_band_eV": 0.82, "kind": "electron localised at the defect"}, {"charges": "0/-1", "above_valence_band_eV": null, "below_conduction_band_eV": null}], "formation_energy_with_fermi_level_at_valence_band_top_eV": {"+1": -1.64, "0": 1.46, "-1": 5.3}, "formation_energy_with_fermi_level_in_mid_gap_eV": 0.32, "growth_for_these_energies": {"favours_the_defect": "most", "chemical_potentials_from_elements_at_0_K_eV": {"F": -3.06, "O": -1.72}, "in_equilibrium_with": ["elemental Te", "solid InMo₂O₇F (structure by analogy)", "solid In(TeO₃)F from the Materials Project"]}, "unpaired_electrons": {"+1": 0, "0": 1, "-1": 0}, "capture_of_a_carrier": {"charge_before": 0, "captures": "hole", "zero_phonon_line_eV": 3.1, "relaxation_energy_eV": 0.94, "mean_phonon_energy_meV": 68, "huang_rhys_factor": 13.7, "classical_barrier_to_nonradiative_capture_eV": 1.25, "emission_peak_if_radiative_eV": 2.16, "emission_width_at_300_K_eV": 0.64}}, "ground_state": {"method": "r²SCAN+rVV10", "program": "our DFT code", "energy_above_hull_meV_per_atom": 0, "magnetic_order": "none"}, "notes_on_the_results": {"notes": ["Charges from +1 to −1 were calculated, in a supercell of 120 atoms whose images lie 10.7 Å apart. There, at one mean-value k-point, away from Γ, VASP relaxed twelve defect structures with PBEsol, and then, with r²SCAN+rVV10, the best at each charge that the defect held. A relaxation stops, often at its first step in the second functional, once it is predicted to gain under 4 meV more in the first or 8 meV in the second, and that gain is counted. One that runs out of steps may have up to 50 meV left. The size correction (after Kumagai and Oba) uses a static permittivity of 11.9 to 19.5 by axis. Of three sites it is on the one that is lowest at a charge of +1, by 0.02 and 0.19 eV in PBEsol. Its other charges were started only there, and on another site its levels may differ. Of the ten sites that O has, only three were calculated.", "Aligned by the mean electrostatic potential, HSE06's valence-band top lies 0.54 eV below r²SCAN+rVV10's, and its conduction-band bottom 0.32 eV above r²SCAN+rVV10's, whose gap is 3.06 eV with the supercell's settings. These values leave out spin–orbit coupling, which hardly changes the ground state's gap. Unless it is said below, a deep level stays put while those edges move, so its depth changes by that edge's shift.", "At the level (+1/0) the electron is localised on a single Mo (one with 4 O neighbours). Its energy is taken from the orbital that it fills, in the distorted cell with that orbital empty, since r²SCAN would spread it out, and moves with the conduction-band bottom from r²SCAN to HSE06. The level (0/−1) isn't settled, since if the localised electron comes out too deep, it comes out too near the conduction band. The crossing (+1/−1) doesn't depend on that, and lies 3.47 eV above the valence-band top.", "At a charge of +1, it has 2 In at 2.27 Å, 1 Te at 2.31 Å and 4 O at 2.56 to 2.72 Å, where O had 1 Te at 1.95 Å, 2 In at 2.17 to 2.20 Å and 4 O at 2.55 to 2.74 Å. At a charge of −1, it has 2 In at 2.14 to 2.18 Å, 1 Mo at 2.28 Å and 4 O at 2.41 to 2.60 Å, where O had 1 Te at 1.95 Å, 2 In at 2.17 to 2.20 Å and 1 O at 2.70 Å, and lies 1.2 Å off the site. At a charge of 0 the defect has the localised electron. 66% of its orbital is on one Mo, with 6% on one O nearby. The Mo's 4 bonds to O, of 1.72 to 1.84 Å, lengthen by between 0.03 and 0.11 Å.", "At a charge of 0 the defect can capture a hole from the valence-band top, which frees 3.10 eV. The atoms then move, by 3.2 amu^½ Å in mass-weighted distance, and give 0.94 eV to phonons, so the emission peaks at 2.16 eV. Of that relaxation, 0.23 eV is the correction for the cell's size, mostly for the ions' polarisation beyond it. The motion and its forces are only those within the cell. By the forces that set off that motion, the phonons' mean energy is 68 meV, and so the Huang–Rhys factor is 14. That makes the band 0.60 eV wide at half its height in the cold, and 0.64 eV at 300 K. The two states' parabolas cross 1.2 eV up, which is the classical barrier to capture without light. Any error in HSE06's gap passes into these energies. Stiff modes rule the phonons' mean energy, so the Huang–Rhys factor is a lower bound. The hole is taken from its band's edge, though by this method it first traps itself in this crystal, by 0.56 eV, which would lower the zero-phonon line by as much. In our tests in GaN, this method's emission peaks were 0.15 to 0.9 eV too low.", "By this method an electron also traps itself in the perfect crystal, by 0.64 eV, so no more than the rest of its depth binds it to the defect.", "These numbers aren't settled, and are only for information. Counted from the valence-band top, the runs put the level (0/−1) at 3.84 eV.", "F₂ and O₂ are taken as no richer than at 1000 K and 1 bar, and all else is at 0 K. With the Fermi level less than 1.64 eV above the valence-band top its energy is below zero, so it would form until it had pushed the Fermi level back."]}, "run_times": {"this_property": ["Our DFT code, r²SCAN single point, 2 runs (60 atoms): 42 s (60 k-points) and 2.1 min (12 k-points) on 16 vCPUs (Intel Xeon).", "Our DFT code, r²SCAN single point with band energies, 4 runs (60 atoms): from 67 s (12 k-points, bands at 37 k-points) to 91 s (12 k-points, bands at 20 k-points) on 16 vCPUs (Intel Xeon), summing to 5.1 min.", "Our DFT code, HSE06 single point with band energies (60 atoms, 8 k-points, bands at 1 k-point): 3.9 min on 32 vCPUs (Intel Xeon).", "Our DFT code, r²SCAN DFPT Γ-point phonons, permittivity and Born charges with their ground state (60 atoms, 12 k-points, 144-point k-mesh for the field's response in a reduced basis): 2.1 h on 32 vCPUs (Intel Xeon).", "pydefect, finite-size charge corrections, 14 runs: 2 to 4 s each on 4 vCPUs (Intel Xeon), summing to 39 s.", "Its runs, timed or not, include those on the perfect crystal, and any on an element, but not those behind its hull of competing phases."]}}